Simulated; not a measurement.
{"material": "amorphous Dy₀.₆Hf₀.₄O₁.₄₆N₀.₁₆ on GaN", "family": "amorphous insulators on GaN and silicon carbide", "design": {"channel": "GaN", "host": "Dy", "guest": "Hf", "share": 0.4, "nitrogen": 0.1}, "what": "one periodic stack of amorphous Dy₀.₆Hf₀.₄O₁.₄₆N₀.₁₆ and GaN(0001), with two interfaces", "formula": "Dy24Ga120Hf16H18N128O65", "method": "Quenched from the melt with the learned potential PET-MAD, and partly relaxed in r²SCAN (our DFT code) with the channel's inner planes held. The barriers use this stack's line-up, HSE06 edges for the channel, and dielectric-dependent PBE0 edges for the vibrating glass. The channel is two mirrored halves, whose backs are capped with hydrogen and face each other across a gap.", "check_against_measurements": {"summary": "Barriers for holes were compared with 18 photoemission values from three groups, mostly of simple oxides on GaN. A change of insulator within one group's values was 0.63 eV off, against 1.03 eV for predicting no change, but among the metal oxides alone it was hardly better than predicting no change. Barriers for electrons failed the same check (1.6 eV off, no better than no change), and oxynitrides, the interface's own dipole and the other properties are unchecked.", "properties": {"barrier for holes": {"bar": "missed, with an error in a change of 0.63 eV, where 0.5 was allowed and predicting no change gives 1.03", "least_change_taken_as_resolved": "0.65 eV"}}, "failed": {"barrier for electrons": "an error in a change of 1.63 eV, against a bar of 0.50 and 1.60 for predicting no change"}}, "known_limit": "Against 12 measured cases on GaN and SiC, ten of this method's conduction edges were within about 0.8 eV, as often high as low. MgO's was about 3 eV too low, and that of an oxide of Al and Ti 1.5 eV too high. So a change in the barrier for electrons between insulators was no better than predicting none. Where our DFT code holds a lanthanide's 4f shell in the core, it uses pslibrary's PAW files with an added f projector. That projector was set by agreement with VASP, so a repeat in VASP isn't wholly independent.", "caveats": ["The learned potential treated Dy as Y. DFT has Dy with its 4f shell in the core, so the edges leave out any 4f levels.", "By our own rule, a cell is partly crystallised if its cations' strongest Bragg peak is over half a perfect crystal's. Glassy ones have 0.15 to 0.4 of it, and some lie between.", "The hybrid's gaps of these glasses can miss those of real films by about 2 eV either way. Silica's is 9.9 eV against a measured 8.9 (Afanas'ev and Stesmans, 2000), and MgO's barriers on GaN are 2.3 eV for holes and 0.1 for electrons, against a measured 1.2 and 2.8 (Supardan and colleagues, 2019)."], "quench_ps": 13.8, "partly_crystallised": false, "strongest_bragg_peak_of_the_cations": 0.311, "barriers_ev": {"electrons": 1.588, "holes": 0.267}, "r2scan_gap_at_one_k_point_ev": 1.871, "largest_force_left_ev_angstrom": 0.058, "structure_from_learned_potential": {"lattice_angstrom": [[9.567, 5.524, 0.0], [-9.567, 5.524, 0.0], [0.0, 0.0, 45.593]], "sites_fractional": [["Ga", 0.0021, 0.5002, 0.6149], ["Ga", 0.1647, 0.8338, 0.6161], ["Ga", 0.9969, 0.9967, 0.6171], ["Ga", 0.1659, 0.3276, 0.6162], ["Ga", 0.3304, 0.6654, 0.606], ["Ga", 0.3355, 0.165, 0.6191], ["Ga", 0.4993, 0.4998, 0.6161], ["Ga", 0.6632, 0.8312, 0.616], ["Ga", 0.496, 0.9972, 0.6149], ["Ga", 0.6697, 0.3301, 0.6163], ["Ga", 0.8305, 0.671, 0.6186], ["Ga", 0.8406, 0.1704, 0.6158], ["N", 0.1655, 0.6686, 0.6], ["N", 0.3314, 0.9997, 0.6015], ["N", 0.1662, 0.1618, 0.6024], ["N", 0.3309, 0.4969, 0.6015], ["N", 0.4994, 0.8318, 0.6004], ["N", 0.5009, 0.3325, 0.6027], ["N", 0.6652, 0.6659, 0.6019], ["N", 0.8317, 0.998, 0.6025], ["N", 0.6682, 0.1631, 0.6017], ["N", 0.834, 0.5037, 0.6032], ["N", 0.9967, 0.8321, 0.6022], ["N", 0.0047, 0.3354, 0.6009], ["Ga", 0.1643, 0.6672, 0.557], ["Ga", 0.3328, 0.0006, 0.5589], ["Ga", 0.1668, 0.1651, 0.5593], ["Ga", 0.333, 0.497, 0.5576], ["Ga", 0.5025, 0.8356, 0.5572], ["Ga", 0.4997, 0.3322, 0.5594], ["Ga", 0.6672, 0.6665, 0.559], ["Ga", 0.8339, 0.0001, 0.5591], ["Ga", 0.6674, 0.1667, 0.5588], ["Ga", 0.8327, 0.501, 0.5594], ["Ga", 0.9989, 0.8332, 0.5591], ["Ga", 0.0007, 0.3334, 0.5584], ["N", 0.0, 0.5, 0.5444], ["N", 0.1667, 0.8333, 0.5444], ["N", 0.0, 0.0, 0.5444], ["N", 0.1667, 0.3333, 0.5444], ["N", 0.3333, 0.6667, 0.5444], ["N", 0.3333, 0.1667, 0.5444], ["N", 0.5, 0.5, 0.5444], ["N", 0.6667, 0.8333, 0.5444], ["N", 0.5, 0.0, 0.5444], ["N", 0.6667, 0.3333, 0.5444], ["N", 0.8333, 0.6667, 0.5444], ["N", 0.8333, 0.1667, 0.5444], ["Ga", 0.0, 0.5, 0.5015], ["Ga", 0.1667, 0.8333, 0.5015], ["Ga", 0.0, 0.0, 0.5015], ["Ga", 0.1667, 0.3333, 0.5015], ["Ga", 0.3333, 0.6667, 0.5015], ["Ga", 0.3333, 0.1667, 0.5015], ["Ga", 0.5, 0.5, 0.5015], ["Ga", 0.6667, 0.8333, 0.5015], ["Ga", 0.5, 0.0, 0.5015], ["Ga", 0.6667, 0.3333, 0.5015], ["Ga", 0.8333, 0.6667, 0.5015], ["Ga", 0.8333, 0.1667, 0.5015], ["N", 0.1667, 0.6667, 0.4874], ["N", 0.3333, 1.0, 0.4874], ["N", 0.1667, 0.1667, 0.4874], ["N", 0.3333, 0.5, 0.4874], ["N", 0.5, 0.8333, 0.4874], ["N", 0.5, 0.3333, 0.4874], ["N", 0.6667, 0.6667, 0.4874], ["N", 0.8333, 1.0, 0.4874], ["N", 0.6667, 0.1667, 0.4874], ["N", 0.8333, 0.5, 0.4874], ["N", 0.0, 0.8333, 0.4874], ["N", 1.0, 0.3333, 0.4874], ["Ga", 0.1667, 0.6667, 0.4445], ["Ga", 0.3333, 1.0, 0.4445], ["Ga", 0.1667, 0.1667, 0.4445], ["Ga", 0.3333, 0.5, 0.4445], ["Ga", 0.5, 0.8333, 0.4445], ["Ga", 0.5, 0.3333, 0.4445], ["Ga", 0.6667, 0.6667, 0.4445], ["Ga", 0.8333, 1.0, 0.4445], ["Ga", 0.6667, 0.1667, 0.4445], ["Ga", 0.8333, 0.5, 0.4445], ["Ga", 0.0, 0.8333, 0.4445], ["Ga", 1.0, 0.3333, 0.4445], ["N", 0.0, 0.5, 0.4305], ["N", 0.1667, 0.8333, 0.4305], ["N", 0.0, 0.0, 0.4305], ["N", 0.1667, 0.3333, 0.4305], ["N", 0.3333, 0.6667, 0.4305], ["N", 0.3333, 0.1667, 0.4305], ["N", 0.5, 0.5, 0.4305], ["N", 0.6667, 0.8333, 0.4305], ["N", 0.5, 0.0, 0.4305], ["N", 0.6667, 0.3333, 0.4305], ["N", 0.8333, 0.6667, 0.4305], ["N", 0.8333, 0.1667, 0.4305], ["Ga", 0.0, 0.5, 0.3875], ["Ga", 0.1667, 0.8333, 0.3875], ["Ga", 0.0, 0.0, 0.3875], ["Ga", 0.1667, 0.3333, 0.3875], ["Ga", 0.3333, 0.6667, 0.3875], ["Ga", 0.3333, 0.1667, 0.3875], ["Ga", 0.5, 0.5, 0.3875], ["Ga", 0.6667, 0.8333, 0.3875], ["Ga", 0.5, 0.0, 0.3875], ["Ga", 0.6667, 0.3333, 0.3875], ["Ga", 0.8333, 0.6667, 0.3875], ["Ga", 0.8333, 0.1667, 0.3875], ["N", 0.1667, 0.6667, 0.3735], ["N", 0.3333, 1.0, 0.3735], ["N", 0.1667, 0.1667, 0.3735], ["N", 0.3333, 0.5, 0.3735], ["N", 0.5, 0.8333, 0.3735], ["N", 0.5, 0.3333, 0.3735], ["N", 0.6667, 0.6667, 0.3735], ["N", 0.8333, 1.0, 0.3735], ["N", 0.6667, 0.1667, 0.3735], ["N", 0.8333, 0.5, 0.3735], ["N", 0.0, 0.8333, 0.3735], ["N", 1.0, 0.3333, 0.3735], ["H", 0.3333, 1.0, 0.3511], ["H", 0.1667, 0.1667, 0.3511], ["H", 0.3333, 0.5, 0.3511], ["H", 0.5, 0.8333, 0.3511], ["H", 0.6667, 0.6667, 0.3511], ["H", 0.6667, 0.1667, 0.3511], ["H", 0.8333, 0.5, 0.3511], ["H", 0.0, 0.8333, 0.3511], ["H", 1.0, 0.3333, 0.3511], ["Ga", 0.9969, 0.4987, 0.0083], ["Ga", 0.1644, 0.8362, 0.9999], ["Ga", 0.9994, 0.0039, 0.9975], ["Ga", 0.1667, 0.3359, 0.9972], ["Ga", 0.3342, 0.6651, 0.0026], ["Ga", 0.3325, 0.1647, 0.9997], ["Ga", 0.5102, 0.5018, 0.0016], ["Ga", 0.665, 0.8291, 0.9982], ["Ga", 0.5005, 0.0002, 0.9993], ["Ga", 0.6629, 0.326, 0.9998], ["Ga", 0.8364, 0.6688, 0.0014], ["Ga", 0.8287, 0.1634, 0.9952], ["N", 0.1639, 0.6675, 0.0145], ["N", 0.3336, 0.9992, 0.0142], ["N", 0.166, 0.1695, 0.0126], ["N", 0.3357, 0.4965, 0.0136], ["N", 0.5006, 0.834, 0.0144], ["N", 0.4996, 0.3286, 0.0147], ["N", 0.6716, 0.67, 0.0151], ["N", 0.831, 0.0009, 0.0119], ["N", 0.6685, 0.1641, 0.0136], ["N", 0.8287, 0.4963, 0.0149], ["N", 0.0001, 0.8384, 0.0142], ["N", 0.9973, 0.3299, 0.0124], ["Ga", 0.168, 0.669, 0.0581], ["Ga", 0.3342, 0.0005, 0.0568], ["Ga", 0.1665, 0.1666, 0.056], ["Ga", 0.3335, 0.4985, 0.0567], ["Ga", 0.5015, 0.8346, 0.0569], ["Ga", 0.4996, 0.332, 0.0571], ["Ga", 0.6672, 0.668, 0.0573], ["Ga", 0.8329, 1.0, 0.0554], ["Ga", 0.6674, 0.166, 0.0564], ["Ga", 0.8305, 0.4994, 0.0581], ["Ga", 0.0003, 0.835, 0.0568], ["Ga", 0.9993, 0.3297, 0.0569], ["N", 0.0, 0.5, 0.071], ["N", 0.1667, 0.8333, 0.071], ["N", 0.0, 0.0, 0.071], ["N", 0.1667, 0.3333, 0.071], ["N", 0.3333, 0.6667, 0.071], ["N", 0.3333, 0.1667, 0.071], ["N", 0.5, 0.5, 0.071], ["N", 0.6667, 0.8333, 0.071], ["N", 0.5, 0.0, 0.071], ["N", 0.6667, 0.3333, 0.071], ["N", 0.8333, 0.6667, 0.071], ["N", 0.8333, 0.1667, 0.071], ["Ga", 0.0, 0.5, 0.1139], ["Ga", 0.1667, 0.8333, 0.1139], ["Ga", 0.0, 0.0, 0.1139], ["Ga", 0.1667, 0.3333, 0.1139], ["Ga", 0.3333, 0.6667, 0.1139], ["Ga", 0.3333, 0.1667, 0.1139], ["Ga", 0.5, 0.5, 0.1139], ["Ga", 0.6667, 0.8333, 0.1139], ["Ga", 0.5, 0.0, 0.1139], ["Ga", 0.6667, 0.3333, 0.1139], ["Ga", 0.8333, 0.6667, 0.1139], ["Ga", 0.8333, 0.1667, 0.1139], ["N", 0.1667, 0.6667, 0.128], ["N", 0.3333, 1.0, 0.128], ["N", 0.1667, 0.1667, 0.128], ["N", 0.3333, 0.5, 0.128], ["N", 0.5, 0.8333, 0.128], ["N", 0.5, 0.3333, 0.128], ["N", 0.6667, 0.6667, 0.128], ["N", 0.8333, 1.0, 0.128], ["N", 0.6667, 0.1667, 0.128], ["N", 0.8333, 0.5, 0.128], ["N", 0.0, 0.8333, 0.128], ["N", 1.0, 0.3333, 0.128], ["Ga", 0.1667, 0.6667, 0.1709], ["Ga", 0.3333, 1.0, 0.1709], ["Ga", 0.1667, 0.1667, 0.1709], ["Ga", 0.3333, 0.5, 0.1709], ["Ga", 0.5, 0.8333, 0.1709], ["Ga", 0.5, 0.3333, 0.1709], ["Ga", 0.6667, 0.6667, 0.1709], ["Ga", 0.8333, 1.0, 0.1709], ["Ga", 0.6667, 0.1667, 0.1709], ["Ga", 0.8333, 0.5, 0.1709], ["Ga", 0.0, 0.8333, 0.1709], ["Ga", 1.0, 0.3333, 0.1709], ["N", 0.0, 0.5, 0.1849], ["N", 0.1667, 0.8333, 0.1849], ["N", 0.0, 0.0, 0.1849], ["N", 0.1667, 0.3333, 0.1849], ["N", 0.3333, 0.6667, 0.1849], ["N", 0.3333, 0.1667, 0.1849], ["N", 0.5, 0.5, 0.1849], ["N", 0.6667, 0.8333, 0.1849], ["N", 0.5, 0.0, 0.1849], ["N", 0.6667, 0.3333, 0.1849], ["N", 0.8333, 0.6667, 0.1849], ["N", 0.8333, 0.1667, 0.1849], ["Ga", 0.0, 0.5, 0.2279], ["Ga", 0.1667, 0.8333, 0.2279], ["Ga", 0.0, 0.0, 0.2279], ["Ga", 0.1667, 0.3333, 0.2279], ["Ga", 0.3333, 0.6667, 0.2279], ["Ga", 0.3333, 0.1667, 0.2279], ["Ga", 0.5, 0.5, 0.2279], ["Ga", 0.6667, 0.8333, 0.2279], ["Ga", 0.5, 0.0, 0.2279], ["Ga", 0.6667, 0.3333, 0.2279], ["Ga", 0.8333, 0.6667, 0.2279], ["Ga", 0.8333, 0.1667, 0.2279], ["N", 0.1667, 0.6667, 0.2419], ["N", 0.3333, 1.0, 0.2419], ["N", 0.1667, 0.1667, 0.2419], ["N", 0.3333, 0.5, 0.2419], ["N", 0.5, 0.8333, 0.2419], ["N", 0.5, 0.3333, 0.2419], ["N", 0.6667, 0.6667, 0.2419], ["N", 0.8333, 1.0, 0.2419], ["N", 0.6667, 0.1667, 0.2419], ["N", 0.8333, 0.5, 0.2419], ["N", 0.0, 0.8333, 0.2419], ["N", 1.0, 0.3333, 0.2419], ["H", 0.3333, 1.0, 0.2643], ["H", 0.1667, 0.1667, 0.2643], ["H", 0.3333, 0.5, 0.2643], ["H", 0.5, 0.8333, 0.2643], ["H", 0.6667, 0.6667, 0.2643], ["H", 0.6667, 0.1667, 0.2643], ["H", 0.8333, 0.5, 0.2643], ["H", 0.0, 0.8333, 0.2643], ["H", 1.0, 0.3333, 0.2643], ["Hf", 0.3274, 0.9974, 0.9356], ["Hf", 0.9007, 0.8987, 0.8529], ["O", 0.674, 0.3131, 0.6565], ["O", 0.0854, 0.2222, 0.712], ["Hf", 0.9186, 0.3877, 0.8752], ["O", 0.6327, 0.6749, 0.7087], ["O", 0.75, 0.0174, 0.7674], ["O", 0.0482, 0.3962, 0.8355], ["Dy", 0.3564, 0.3588, 0.9367], ["Dy", 0.8147, 0.855, 0.7823], ["Hf", 0.4851, 0.8281, 0.9398], ["O", 0.6011, 0.9268, 0.9053], ["Hf", 0.8235, 0.3922, 0.7372], ["Dy", 0.8915, 0.222, 0.8026], ["Dy", 0.5477, 0.9608, 0.7427], ["O", 0.81, 0.7322, 0.8247], ["N", 0.9029, 0.9111, 0.7262], ["O", 0.0724, 0.3631, 0.8968], ["Hf", 0.2289, 0.3444, 0.7441], ["O", 0.1607, 0.8576, 0.9603], ["O", 0.921, 0.027, 0.8205], ["O", 0.5122, 0.5004, 0.861], ["O", 0.1974, 0.224, 0.8388], ["O", 0.8302, 0.2321, 0.7182], ["Dy", 0.066, 0.8764, 0.7428], ["O", 0.6337, 0.8016, 0.9586], ["O", 0.037, 0.5772, 0.894], ["O", 0.369, 0.5613, 0.9088], ["O", 0.0325, 0.5162, 0.6545], ["O", 0.3347, 0.1621, 0.9586], ["O", 0.8596, 0.656, 0.9619], ["O", 0.4509, 0.0731, 0.7775], ["Dy", 0.3222, 0.9562, 0.6854], ["O", 0.1519, 0.8161, 0.6557], ["O", 0.4855, 0.1363, 0.9049], ["O", 0.7389, 0.4831, 0.712], ["O", 0.6814, 0.134, 0.8207], ["N", 0.5041, 0.0056, 0.9572], ["O", 0.7603, 0.3797, 0.9066], ["Dy", 0.5944, 0.9786, 0.8596], ["O", 0.8666, 0.6841, 0.7666], ["Hf", 0.5892, 0.2478, 0.8059], ["Dy", 0.9731, 0.8426, 0.9311], ["Dy", 0.8724, 0.5771, 0.8095], ["N", 0.3359, 0.1615, 0.6609], ["O", 0.789, 0.6726, 0.907], ["O", 0.4854, 0.9737, 0.6547], ["Hf", 0.1469, 0.1434, 0.7991], ["O", 0.2338, 0.2429, 0.8995], ["O", 0.7934, 0.1806, 0.8895], ["Hf", 0.6723, 0.1744, 0.9267], ["Hf", 0.567, 0.6137, 0.8236], ["O", 0.9864, 0.9915, 0.6597], ["N", 0.0051, 0.5083, 0.7179], ["Dy", 0.2168, 0.6442, 0.7357], ["O", 0.8682, 0.1953, 0.6557], ["O", 0.2052, 0.4801, 0.7696], ["O", 0.3744, 0.884, 0.8497], ["Dy", 0.593, 0.664, 0.8953], ["Hf", 0.2054, 0.5746, 0.808], ["Dy", 0.2609, 0.108, 0.8696], ["Hf", 0.4245, 0.1876, 0.743], ["O", 0.6056, 0.6861, 0.7805], ["O", 0.8631, 0.3908, 0.782], ["N", 0.5157, 0.1143, 0.7151], ["O", 0.6262, 0.4623, 0.811], ["O", 0.4859, 0.5041, 0.6563], ["O", 0.169, 0.3082, 0.6568], ["Dy", 0.9859, 0.1613, 0.9222], ["O", 0.827, 0.1723, 0.9536], ["O", 0.1276, 0.9599, 0.7875], ["O", 0.9292, 0.9724, 0.8939], ["O", 0.8297, 0.6978, 0.6602], ["N", 0.0389, 0.1914, 0.7697], ["O", 0.6586, 0.8028, 0.8538], ["Dy", 0.5418, 0.3699, 0.6801], ["O", 0.1038, 0.6776, 0.8258], ["O", 0.7134, 0.9713, 0.7061], ["O", 0.6424, 0.8172, 0.6564], ["O", 0.2853, 0.7553, 0.7799], ["Dy", 0.6728, 0.122, 0.6781], ["O", 0.6815, 0.3214, 0.9593], ["Hf", 0.7904, 0.8371, 0.6859], ["O", 0.5521, 0.4932, 0.9631], ["Dy", 0.1775, 0.7755, 0.874], ["O", 0.3218, 0.6646, 0.9631], ["N", 0.4482, 0.1795, 0.838], ["O", 0.9917, 0.0146, 0.957], ["Dy", 0.1828, 0.5536, 0.9269], ["O", 0.1493, 0.7892, 0.7143], ["Dy", 0.0324, 0.365, 0.6846], ["Hf", 0.8908, 0.0878, 0.7333], ["O", 0.3067, 0.7948, 0.9154], ["O", 0.4277, 0.3668, 0.7242], ["Dy", 0.2876, 0.915, 0.809], ["O", 0.3139, 0.2615, 0.7738], ["O", 0.2304, 0.0739, 0.7185], ["O", 0.5456, 0.4349, 0.9103], ["O", 0.2688, 0.4983, 0.7116], ["Dy", 0.5945, 0.3548, 0.8702], ["Dy", 0.2543, 0.4116, 0.8647], ["Dy", 0.9799, 0.6416, 0.6824], ["O", 0.7903, 0.407, 0.8453], ["Dy", 0.6379, 0.5478, 0.7474], ["O", 0.4095, 0.7982, 0.7129], ["Dy", 0.4571, 0.6527, 0.6854], ["Hf", 0.1606, 0.1428, 0.6789], ["N", 0.3649, 0.5852, 0.8286], ["Hf", 0.7114, 0.4991, 0.9365], ["O", 0.176, 0.9385, 0.9043], ["O", 0.0899, 0.9115, 0.8494], ["O", 0.6131, 0.3354, 0.761], ["O", 0.1612, 0.3502, 0.9562]]}, "structure_after_r2scan": {"lattice_angstrom": [[9.567, 5.524, 0.0], [-9.567, 5.524, 0.0], [0.0, 0.0, 45.593]], "sites_fractional": [["Ga", 0.001, 0.4994, 0.615], ["Ga", 0.1645, 0.8336, 0.6163], ["Ga", 0.9967, 0.9962, 0.6166], ["Ga", 0.1652, 0.3268, 0.616], ["Ga", 0.3301, 0.6654, 0.6061], ["Ga", 0.3352, 0.1644, 0.6191], ["Ga", 0.4995, 0.5, 0.6155], ["Ga", 0.6638, 0.8309, 0.6156], ["Ga", 0.4959, 0.9967, 0.6151], ["Ga", 0.6685, 0.3283, 0.6164], ["Ga", 0.8306, 0.6704, 0.6184], ["Ga", 0.8393, 0.1694, 0.616], ["N", 0.1647, 0.6678, 0.6001], ["N", 0.3314, 0.999, 0.6015], ["N", 0.1659, 0.1614, 0.6021], ["N", 0.3303, 0.4966, 0.6012], ["N", 0.4993, 0.8316, 0.6002], ["N", 0.5008, 0.3323, 0.6025], ["N", 0.6657, 0.666, 0.6015], ["N", 0.832, 0.9982, 0.6021], ["N", 0.6677, 0.1623, 0.6015], ["N", 0.833, 0.5024, 0.603], ["N", 0.9968, 0.8316, 0.6019], ["N", 0.0039, 0.3348, 0.6009], ["Ga", 0.1641, 0.6672, 0.5573], ["Ga", 0.3328, 0.0006, 0.5591], ["Ga", 0.1668, 0.165, 0.5594], ["Ga", 0.3328, 0.4969, 0.5577], ["Ga", 0.5024, 0.8357, 0.5573], ["Ga", 0.4998, 0.332, 0.5595], ["Ga", 0.6675, 0.6666, 0.5589], ["Ga", 0.834, 0.0003, 0.5591], ["Ga", 0.6673, 0.1665, 0.5589], ["Ga", 0.8324, 0.5008, 0.5596], ["Ga", 0.999, 0.8331, 0.5592], ["Ga", 0.0005, 0.3333, 0.5586], ["N", 0.0, 0.5, 0.5444], ["N", 0.1667, 0.8333, 0.5444], ["N", 0.0, 0.0, 0.5444], ["N", 0.1667, 0.3333, 0.5444], ["N", 0.3333, 0.6667, 0.5444], ["N", 0.3333, 0.1667, 0.5444], ["N", 0.5, 0.5, 0.5444], ["N", 0.6667, 0.8333, 0.5444], ["N", 0.5, 0.0, 0.5444], ["N", 0.6667, 0.3333, 0.5444], ["N", 0.8333, 0.6667, 0.5444], ["N", 0.8333, 0.1667, 0.5444], ["Ga", 0.0, 0.5, 0.5015], ["Ga", 0.1667, 0.8333, 0.5015], ["Ga", 0.0, 0.0, 0.5015], ["Ga", 0.1667, 0.3333, 0.5015], ["Ga", 0.3333, 0.6667, 0.5015], ["Ga", 0.3333, 0.1667, 0.5015], ["Ga", 0.5, 0.5, 0.5015], ["Ga", 0.6667, 0.8333, 0.5015], ["Ga", 0.5, 0.0, 0.5015], ["Ga", 0.6667, 0.3333, 0.5015], ["Ga", 0.8333, 0.6667, 0.5015], ["Ga", 0.8333, 0.1667, 0.5015], ["N", 0.1667, 0.6667, 0.4874], ["N", 0.3333, 1.0, 0.4874], ["N", 0.1667, 0.1667, 0.4874], ["N", 0.3333, 0.5, 0.4874], ["N", 0.5, 0.8333, 0.4874], ["N", 0.5, 0.3333, 0.4874], ["N", 0.6667, 0.6667, 0.4874], ["N", 0.8333, 1.0, 0.4874], ["N", 0.6667, 0.1667, 0.4874], ["N", 0.8333, 0.5, 0.4874], ["N", 0.0, 0.8333, 0.4874], ["N", 1.0, 0.3333, 0.4874], ["Ga", 0.1667, 0.6667, 0.4445], ["Ga", 0.3333, 1.0, 0.4445], ["Ga", 0.1667, 0.1667, 0.4445], ["Ga", 0.3333, 0.5, 0.4445], ["Ga", 0.5, 0.8333, 0.4445], ["Ga", 0.5, 0.3333, 0.4445], ["Ga", 0.6667, 0.6667, 0.4445], ["Ga", 0.8333, 1.0, 0.4445], ["Ga", 0.6667, 0.1667, 0.4445], ["Ga", 0.8333, 0.5, 0.4445], ["Ga", 0.0, 0.8333, 0.4445], ["Ga", 1.0, 0.3333, 0.4445], ["N", 0.0, 0.5, 0.4305], ["N", 0.1667, 0.8333, 0.4305], ["N", 0.0, 0.0, 0.4305], ["N", 0.1667, 0.3333, 0.4305], ["N", 0.3333, 0.6667, 0.4305], ["N", 0.3333, 0.1667, 0.4305], ["N", 0.5, 0.5, 0.4305], ["N", 0.6667, 0.8333, 0.4305], ["N", 0.5, 0.0, 0.4305], ["N", 0.6667, 0.3333, 0.4305], ["N", 0.8333, 0.6667, 0.4305], ["N", 0.8333, 0.1667, 0.4305], ["Ga", 0.0, 0.5, 0.3875], ["Ga", 0.1667, 0.8333, 0.3875], ["Ga", 0.0, 0.0, 0.3875], ["Ga", 0.1667, 0.3333, 0.3875], ["Ga", 0.3333, 0.6667, 0.3875], ["Ga", 0.3333, 0.1667, 0.3875], ["Ga", 0.5, 0.5, 0.3875], ["Ga", 0.6667, 0.8333, 0.3875], ["Ga", 0.5, 0.0, 0.3875], ["Ga", 0.6667, 0.3333, 0.3875], ["Ga", 0.8333, 0.6667, 0.3875], ["Ga", 0.8333, 0.1667, 0.3875], ["N", 0.1667, 0.6667, 0.3735], ["N", 0.3333, 1.0, 0.3735], ["N", 0.1667, 0.1667, 0.3735], ["N", 0.3333, 0.5, 0.3735], ["N", 0.5, 0.8333, 0.3735], ["N", 0.5, 0.3333, 0.3735], ["N", 0.6667, 0.6667, 0.3735], ["N", 0.8333, 1.0, 0.3735], ["N", 0.6667, 0.1667, 0.3735], ["N", 0.8333, 0.5, 0.3735], ["N", 0.0, 0.8333, 0.3735], ["N", 1.0, 0.3333, 0.3735], ["H", 0.3333, 1.0, 0.3511], ["H", 0.1667, 0.1667, 0.3511], ["H", 0.3333, 0.5, 0.3511], ["H", 0.5, 0.8333, 0.3511], ["H", 0.6667, 0.6667, 0.3511], ["H", 0.6667, 0.1667, 0.3511], ["H", 0.8333, 0.5, 0.3511], ["H", 0.0, 0.8333, 0.3511], ["H", 1.0, 0.3333, 0.3511], ["Ga", 0.9983, 0.5005, 0.0081], ["Ga", 0.1646, 0.8375, 1.0], ["Ga", 0.0002, 0.0055, 0.9968], ["Ga", 0.1671, 0.3377, 0.9967], ["Ga", 0.3368, 0.6675, 0.0021], ["Ga", 0.3342, 0.1663, 0.9987], ["Ga", 0.5078, 0.5037, 0.0009], ["Ga", 0.6672, 0.8319, 0.9981], ["Ga", 0.503, 0.0015, 0.9993], ["Ga", 0.6649, 0.3308, 0.0014], ["Ga", 0.837, 0.6713, 0.001], ["Ga", 0.831, 0.1658, 0.9964], ["N", 0.1663, 0.6692, 0.0142], ["N", 0.3351, 0.0011, 0.0139], ["N", 0.1676, 0.1709, 0.012], ["N", 0.3351, 0.4981, 0.0137], ["N", 0.5027, 0.8354, 0.0146], ["N", 0.4995, 0.3316, 0.0145], ["N", 0.671, 0.6704, 0.0148], ["N", 0.8332, 0.0026, 0.0123], ["N", 0.6698, 0.1672, 0.014], ["N", 0.8316, 0.5005, 0.0151], ["N", 0.0007, 0.8402, 0.0141], ["N", 0.9992, 0.3322, 0.0129], ["Ga", 0.1686, 0.6694, 0.0578], ["Ga", 0.3344, 0.0009, 0.0565], ["Ga", 0.1667, 0.1668, 0.0555], ["Ga", 0.3333, 0.4986, 0.0565], ["Ga", 0.5017, 0.8348, 0.0568], ["Ga", 0.499, 0.3324, 0.0569], ["Ga", 0.667, 0.6679, 0.057], ["Ga", 0.8332, 0.9999, 0.0555], ["Ga", 0.6673, 0.1659, 0.0566], ["Ga", 0.8311, 0.5002, 0.0581], ["Ga", 0.0001, 0.8354, 0.0566], ["Ga", 0.9997, 0.3301, 0.0569], ["N", 0.0, 0.5, 0.071], ["N", 0.1667, 0.8333, 0.071], ["N", 0.0, 0.0, 0.071], ["N", 0.1667, 0.3333, 0.071], ["N", 0.3333, 0.6667, 0.071], ["N", 0.3333, 0.1667, 0.071], ["N", 0.5, 0.5, 0.071], ["N", 0.6667, 0.8333, 0.071], ["N", 0.5, 0.0, 0.071], ["N", 0.6667, 0.3333, 0.071], ["N", 0.8333, 0.6667, 0.071], ["N", 0.8333, 0.1667, 0.071], ["Ga", 0.0, 0.5, 0.1139], ["Ga", 0.1667, 0.8333, 0.1139], ["Ga", 0.0, 0.0, 0.1139], ["Ga", 0.1667, 0.3333, 0.1139], ["Ga", 0.3333, 0.6667, 0.1139], ["Ga", 0.3333, 0.1667, 0.1139], ["Ga", 0.5, 0.5, 0.1139], ["Ga", 0.6667, 0.8333, 0.1139], ["Ga", 0.5, 0.0, 0.1139], ["Ga", 0.6667, 0.3333, 0.1139], ["Ga", 0.8333, 0.6667, 0.1139], ["Ga", 0.8333, 0.1667, 0.1139], ["N", 0.1667, 0.6667, 0.128], ["N", 0.3333, 1.0, 0.128], ["N", 0.1667, 0.1667, 0.128], ["N", 0.3333, 0.5, 0.128], ["N", 0.5, 0.8333, 0.128], ["N", 0.5, 0.3333, 0.128], ["N", 0.6667, 0.6667, 0.128], ["N", 0.8333, 1.0, 0.128], ["N", 0.6667, 0.1667, 0.128], ["N", 0.8333, 0.5, 0.128], ["N", 0.0, 0.8333, 0.128], ["N", 1.0, 0.3333, 0.128], ["Ga", 0.1667, 0.6667, 0.1709], ["Ga", 0.3333, 1.0, 0.1709], ["Ga", 0.1667, 0.1667, 0.1709], ["Ga", 0.3333, 0.5, 0.1709], ["Ga", 0.5, 0.8333, 0.1709], ["Ga", 0.5, 0.3333, 0.1709], ["Ga", 0.6667, 0.6667, 0.1709], ["Ga", 0.8333, 1.0, 0.1709], ["Ga", 0.6667, 0.1667, 0.1709], ["Ga", 0.8333, 0.5, 0.1709], ["Ga", 0.0, 0.8333, 0.1709], ["Ga", 1.0, 0.3333, 0.1709], ["N", 0.0, 0.5, 0.1849], ["N", 0.1667, 0.8333, 0.1849], ["N", 0.0, 0.0, 0.1849], ["N", 0.1667, 0.3333, 0.1849], ["N", 0.3333, 0.6667, 0.1849], ["N", 0.3333, 0.1667, 0.1849], ["N", 0.5, 0.5, 0.1849], ["N", 0.6667, 0.8333, 0.1849], ["N", 0.5, 0.0, 0.1849], ["N", 0.6667, 0.3333, 0.1849], ["N", 0.8333, 0.6667, 0.1849], ["N", 0.8333, 0.1667, 0.1849], ["Ga", 0.0, 0.5, 0.2279], ["Ga", 0.1667, 0.8333, 0.2279], ["Ga", 0.0, 0.0, 0.2279], ["Ga", 0.1667, 0.3333, 0.2279], ["Ga", 0.3333, 0.6667, 0.2279], ["Ga", 0.3333, 0.1667, 0.2279], ["Ga", 0.5, 0.5, 0.2279], ["Ga", 0.6667, 0.8333, 0.2279], ["Ga", 0.5, 0.0, 0.2279], ["Ga", 0.6667, 0.3333, 0.2279], ["Ga", 0.8333, 0.6667, 0.2279], ["Ga", 0.8333, 0.1667, 0.2279], ["N", 0.1667, 0.6667, 0.2419], ["N", 0.3333, 1.0, 0.2419], ["N", 0.1667, 0.1667, 0.2419], ["N", 0.3333, 0.5, 0.2419], ["N", 0.5, 0.8333, 0.2419], ["N", 0.5, 0.3333, 0.2419], ["N", 0.6667, 0.6667, 0.2419], ["N", 0.8333, 1.0, 0.2419], ["N", 0.6667, 0.1667, 0.2419], ["N", 0.8333, 0.5, 0.2419], ["N", 0.0, 0.8333, 0.2419], ["N", 1.0, 0.3333, 0.2419], ["H", 0.3333, 1.0, 0.2643], ["H", 0.1667, 0.1667, 0.2643], ["H", 0.3333, 0.5, 0.2643], ["H", 0.5, 0.8333, 0.2643], ["H", 0.6667, 0.6667, 0.2643], ["H", 0.6667, 0.1667, 0.2643], ["H", 0.8333, 0.5, 0.2643], ["H", 0.0, 0.8333, 0.2643], ["H", 1.0, 0.3333, 0.2643], ["Hf", 0.3249, 0.9882, 0.9358], ["Hf", 0.9119, 0.9036, 0.8515], ["O", 0.667, 0.3059, 0.6563], ["O", 0.0858, 0.221, 0.7112], ["Hf", 0.9134, 0.3944, 0.8822], ["O", 0.634, 0.6731, 0.7069], ["O", 0.7521, 0.0146, 0.7673], ["O", 0.0861, 0.3958, 0.828], ["Dy", 0.3495, 0.3528, 0.9345], ["Dy", 0.8284, 0.8567, 0.7817], ["Hf", 0.4931, 0.8312, 0.9389], ["O", 0.5804, 0.8801, 0.8997], ["Hf", 0.821, 0.388, 0.7366], ["Dy", 0.9004, 0.225, 0.803], ["Dy", 0.5369, 0.9509, 0.7462], ["O", 0.8494, 0.7473, 0.8215], ["N", 0.9084, 0.9129, 0.7251], ["O", 0.0736, 0.365, 0.8948], ["Hf", 0.2328, 0.346, 0.7425], ["O", 0.1574, 0.854, 0.9603], ["O", 0.9375, 0.0376, 0.8199], ["O", 0.5072, 0.507, 0.8604], ["O", 0.2326, 0.2303, 0.8372], ["O", 0.8338, 0.2327, 0.717], ["Dy", 0.0726, 0.8797, 0.7418], ["O", 0.6452, 0.814, 0.9584], ["O", 0.0406, 0.5853, 0.8982], ["O", 0.3659, 0.5534, 0.907], ["O", 0.0266, 0.5143, 0.6545], ["O", 0.3385, 0.1611, 0.9578], ["O", 0.8522, 0.6609, 0.9613], ["O", 0.4539, 0.0844, 0.7803], ["Dy", 0.3231, 0.9571, 0.6859], ["O", 0.1519, 0.8163, 0.6557], ["O", 0.4936, 0.1108, 0.9053], ["O", 0.7401, 0.479, 0.7102], ["O", 0.691, 0.139, 0.8221], ["N", 0.5123, 0.0088, 0.9574], ["O", 0.7625, 0.3909, 0.9085], ["Dy", 0.5746, 0.0385, 0.8648], ["O", 0.874, 0.6823, 0.7639], ["Hf", 0.604, 0.2515, 0.8063], ["Dy", 0.9702, 0.8424, 0.93], ["Dy", 0.888, 0.5807, 0.8076], ["N", 0.3355, 0.1617, 0.6607], ["O", 0.7757, 0.6671, 0.9059], ["O", 0.4835, 0.9725, 0.6547], ["Hf", 0.15, 0.1486, 0.7986], ["O", 0.221, 0.2329, 0.8983], ["O", 0.7895, 0.1819, 0.8957], ["Hf", 0.6752, 0.1904, 0.9318], ["Hf", 0.5752, 0.6221, 0.8233], ["O", 0.9869, 0.9914, 0.6588], ["N", 0.0037, 0.5067, 0.7188], ["Dy", 0.2217, 0.646, 0.7341], ["O", 0.8644, 0.1931, 0.6556], ["O", 0.2302, 0.4936, 0.7673], ["O", 0.3644, 0.9034, 0.8505], ["Dy", 0.5928, 0.6869, 0.8922], ["Hf", 0.2214, 0.5775, 0.8061], ["Dy", 0.2862, 0.1172, 0.8698], ["Hf", 0.4306, 0.1941, 0.744], ["O", 0.6199, 0.6859, 0.78], ["O", 0.8499, 0.3782, 0.7823], ["N", 0.5186, 0.1103, 0.7177], ["O", 0.6487, 0.4672, 0.816], ["O", 0.4855, 0.5055, 0.6553], ["O", 0.1649, 0.3042, 0.6561], ["Dy", 0.983, 0.159, 0.9206], ["O", 0.8305, 0.1795, 0.9555], ["O", 0.129, 0.9654, 0.7863], ["O", 0.9256, 0.9666, 0.8937], ["O", 0.829, 0.6961, 0.6594], ["N", 0.0442, 0.1987, 0.7683], ["O", 0.6839, 0.7917, 0.8502], ["Dy", 0.5413, 0.373, 0.6795], ["O", 0.119, 0.6818, 0.8231], ["O", 0.7185, 0.9696, 0.7051], ["O", 0.6433, 0.8194, 0.6556], ["O", 0.3079, 0.7758, 0.776], ["Dy", 0.67, 0.1161, 0.6793], ["O", 0.6818, 0.3355, 0.9611], ["Hf", 0.7928, 0.8408, 0.6855], ["O", 0.5397, 0.4983, 0.9617], ["Dy", 0.1756, 0.7791, 0.8743], ["O", 0.3354, 0.6691, 0.9626], ["N", 0.4974, 0.1999, 0.8443], ["O", 0.9925, 0.0151, 0.9563], ["Dy", 0.1918, 0.5546, 0.9267], ["O", 0.151, 0.7879, 0.7132], ["Dy", 0.0309, 0.3634, 0.6847], ["Hf", 0.8908, 0.0882, 0.7332], ["O", 0.3079, 0.7978, 0.9162], ["O", 0.4311, 0.3682, 0.723], ["Dy", 0.2776, 0.9068, 0.8079], ["O", 0.3155, 0.2628, 0.7728], ["O", 0.2361, 0.076, 0.718], ["O", 0.5333, 0.4078, 0.9091], ["O", 0.2662, 0.498, 0.7087], ["Dy", 0.6279, 0.4027, 0.8664], ["Dy", 0.2598, 0.4121, 0.8624], ["Dy", 0.9775, 0.6403, 0.6828], ["O", 0.834, 0.4304, 0.847], ["Dy", 0.6469, 0.5549, 0.7451], ["O", 0.4146, 0.8014, 0.712], ["Dy", 0.4598, 0.6572, 0.6844], ["Hf", 0.1594, 0.1411, 0.6786], ["N", 0.3816, 0.6027, 0.8278], ["Hf", 0.6973, 0.5051, 0.9362], ["O", 0.1787, 0.9422, 0.9045], ["O", 0.1074, 0.9224, 0.8491], ["O", 0.615, 0.3475, 0.7615], ["O", 0.16, 0.3539, 0.9559]]}, "definitions": "The barrier for holes is the channel's valence edge less the insulator's, and that for electrons is the insulator's conduction edge less the channel's. By our own rule, the glass's valence edge passes over one filled level for every 20 anions, which in oxides usually puts it 0.2 to 0.7 eV under the highest, and with nitrogen can put it further. Its conduction edge passes over up to as many empty levels that are spread over fewer than ten atoms.", "run_times": ["r²SCAN and HSE06 on the channel's crystal in our DFT code (4 atoms): 11 s on 16 vCPUs (Intel Xeon).", "melt, quench and vibrations of the glass with PET-MAD, 6 runs (97 atoms): 1,806 to 2,161 s each on 4 vCPUs (AMD EPYC).", "r²SCAN relaxation of the glass in our DFT code, 6 runs (97 atoms): 147 to 404 s each on 16 vCPUs (AMD EPYC, Intel Xeon).", "levels of the glass in our DFT code, once with HSE06 and twice with dielectric-dependent PBE0, 6 runs (97 atoms): 408 to 1,083 s each on 16 vCPUs (AMD EPYC, Intel Xeon).", "melt and quench of the insulator on the channel with PET-MAD, 10 runs (281 atoms): 650 to 1,600 s each on 16 vCPUs (AMD EPYC, Intel Xeon).", "r²SCAN relaxation of the stack in our DFT code, 10 runs (371 atoms): 415 to 814 s each on 16 vCPUs (AMD EPYC, Intel Xeon)."]}